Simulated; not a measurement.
{"formula": "C15H15FN4O4", "space_group": "P-1", "property": "Bader charges", "method": {"name": "r²SCAN+rVV10, with Bader's analysis of the density", "program": "our DFT code", "known_error": "In our tests on over 100 crystals, our DFT code's and VASP's mean charges of an element differed by 0.01 e in the median, and by about 0.3 e at most, in perchlorates, where our DFT code's match a calculation with all the electrons."}, "notes": ["Sites are numbered by element in the order of the structure's list, and are given only where an element's atoms differ by 0.05 e or more.", "A Bader charge is not an oxidation state: in a salt it's usually smaller, and in an alloy it also counts how the atoms share the space.", "Our own script averages the atoms' charges, and gives any maximum of the density on a bond between two like atoms of a non-metal or metalloid to those atoms.", "The remaining notes are on the crystal's structure and ground state.", "In a crystal of molecules, the gap in r²SCAN+rVV10 was typically 35 to 45% narrower than by G₀W₀ in our tests."], "structure": {"cell": {"a": 8.561, "b": 9.576, "c": 10.354, "alpha": 105.56, "beta": 108.34, "gamma": 106.46}, "sites": [["C", "2i", 0.0011, 0.2755, 0.353], ["C", "2i", 0.0337, 0.1099, 0.8074], ["C", "2i", 0.0814, 0.406, 0.6233], ["C", "2i", 0.0903, 0.1674, 0.9605], ["C", "2i", 0.104, 0.6779, 0.4178], ["C", "2i", 0.1318, 0.5938, 0.1759], ["C", "2i", 0.1578, 0.9904, 0.2953], ["C", "2i", 0.1558, 0.1503, 0.7468], ["C", "2i", 0.2266, 0.7751, 0.5615], ["C", "2i", 0.2691, 0.2659, 0.0536], ["C", "2i", 0.3101, 0.8835, 0.8294], ["C", "2i", 0.31, 0.4359, 0.5245], ["C", "2i", 0.3308, 0.2516, 0.8433], ["C", "2i", 0.3723, 0.7804, 0.4285], ["C", "2i", 0.3922, 0.3109, 0.9956], ["H", "2i", -0.0179, 0.383, 0.8815], ["H", "2i", 0.0047, 0.8636, -0.0069], ["H", "2i", 0.1152, 0.106, 0.6282], ["H", "2i", 0.2379, 0.6316, 0.1408], ["H", "2i", 0.0884, 0.4679, 0.1539], ["H", "2i", 0.2528, 0.9435, 0.8941], ["H", "2i", 0.311, 0.3084, 0.1722], ["H", "2i", 0.3249, 0.5071, 0.4595], ["H", "2i", 0.3891, 0.5084, 0.6418], ["H", "2i", 0.4278, 0.9695, 0.8331], ["H", "2i", 0.3965, 0.0626, 0.3053], ["H", "2i", 0.3516, 0.3399, 0.4901], ["H", "2i", 0.3468, 0.7996, 0.8726], ["H", "2i", 0.4806, 0.8086, 0.395], ["H", "2i", 0.4683, 0.6101, 0.9339], ["O", "2i", 0.052, 0.2622, 0.2543], ["O", "2i", 0.1959, 0.5004, 0.7471], ["O", "2i", 0.2091, 0.0554, 0.429], ["O", "2i", 0.2673, -0.0016, 0.2286], ["N", "2i", 0.1227, 0.3683, 0.5004], ["N", "2i", 0.1772, 0.7989, 0.6759], ["N", "2i", 0.2016, 0.6832, 0.3342], ["N", "2i", 0.3935, 0.8379, 0.5685], ["F", "2i", 0.4495, 0.2968, 0.786]], "relaxed_in": "r²SCAN+rVV10", "starting_structure": "a measured one from the Crystallography Open Database"}, "values": {"mean_charges_e": {"C": 0.59, "H": 0.13, "O": -1.24, "N": -1.29, "F": -0.7}, "charges_of_unlike_sites_e": {"C1": 1.93, "C2": -0.02, "C3": 1.45, "C4": -0.03, "C5": 0.43, "C6": 0.31, "C7": 1.67, "C8": 0.01, "C9": 1.02, "C10": -0.02, "C11": 0.32, "C12": 0.32, "C13": 0.44, "C14": 1.06, "C15": -0.01, "H1": 0.08, "H2": 0.12, "H3": 0.13, "H4": 0.08, "H5": 0.1, "H6": 0.09, "H7": 0.07, "H8": 0.04, "H9": 0.08, "H10": 0.06, "H11": 0.64, "H12": 0.07, "H13": 0.07, "H14": 0.19, "H15": 0.13, "N1": -1.24, "N2": -1.32, "N3": -1.34, "N4": -1.28}, "mean_basin_volumes_Å3": {"C": 8.5, "H": 5.8, "O": 17.1, "N": 12.0, "F": 15.9}}, "ground_state": {"method": "r²SCAN+rVV10", "program": "our DFT code", "energy_above_hull_meV_per_atom": 214, "magnetic_order": "none"}, "notes_on_the_results": {"notes": ["The basins leave out 3% of the cell, where the density is under 0.001 electrons per bohr³.", "The remaining notes are on the crystal's structure and ground state.", "Its volume ends 8% smaller than in the measured structure from which it began. The calculation leaves out thermal and zero-point expansion."]}, "run_times": {"this_property": ["Our DFT code, r²SCAN+rVV10 single point with Bader charges (78 atoms, 72 k-points): 98 s on 16 vCPUs (Intel Xeon)."]}}